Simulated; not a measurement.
{"formula": "CaFeSi2O6", "space_group": "P-1", "property": "relaxed structure and ground state", "method": {"name": "vdW-DF-cx", "program": "VASP 6.6.1", "in_general": "The crystal is relaxed with density functional theory in VASP, a plane-wave PAW code, using vdW-DF-cx, a nonlocal van der Waals functional, with spin. DFT starts from a learned potential's guess (PET-MAD or PET-OMat) where that lies near the starting structure, and from the starting structure too where the guess goes far. A few collinear magnetic orders are tried wherever a moment survives, and the relaxation keeps the starting symmetry unless such an order lowers it. All this is at 0 K, for perfectly ordered crystals, without zero-point energy, spin–orbit coupling or a Hubbard U. VASP gives the energies, forces and stresses, and our own optimiser moves the atoms and the cell, with the stress corrected for the finite cutoff.", "caveats": ["This functional's exchange is a GGA's, which makes a magnetic insulator's gap far too narrow, or closes it. In our test rev-vdW-DF2 gave NiCl₂ 1.0 eV, where HSE06 gave 4.2."]}, "notes": ["The crystal began in space group C2/c with 20 atoms in the primitive cell, and lost some of that symmetry.", "This functional's exchange is a GGA's, which makes a magnetic insulator's gap far too narrow, or closes it. In our test rev-vdW-DF2 gave NiCl₂ 1.0 eV, where HSE06 gave 4.2."], "structure": {"cell": {"a": 5.194, "b": 6.62, "c": 6.682, "alpha": 83.15, "beta": 80.83, "gamma": 78.36}, "sites": [["Ca", "2i", 0.2404, 0.1929, 0.2983], ["Fe", "2i", 0.2857, 0.5801, 0.9238], ["Si", "2i", 0.2323, 0.1188, 0.8103], ["Si", "2i", 0.2693, 0.6946, 0.3921], ["O", "2i", 0.0103, 0.8793, 0.3296], ["O", "2i", 0.1421, 0.2945, 0.9693], ["O", "2i", 0.1807, 0.6184, 0.6242], ["O", "2i", 0.3372, 0.5225, 0.2293], ["O", "2i", 0.3365, 0.8845, 0.8977], ["O", "2i", 0.4846, 0.1712, 0.6278]], "relaxed_in": "vdW-DF-cx", "starting_structure": "a measured one from the Crystallography Open Database", "before_relaxation": {"space_group": "C2/c", "cell": {"a": 9.845, "b": 9.029, "c": 5.245, "beta": 104.78}, "sites": [["Ca", "4e", 0, 0.1997, 0.25], ["Fe", "4e", 0, 0.5925, 0.25], ["Si", "8f", 0.2122, 0.0924, 0.7675], ["O", "8f", 0.1196, 0.4099, 0.1523], ["O", "8f", 0.1372, 0.2464, 0.6768], ["O", "8f", 0.1499, 0.0197, 0.0074]]}}, "values": {"volume_Å3_per_atom": 11.06, "density_g_per_cm3": 3.72, "formation_energy_eV_per_atom": -2.606, "band_gap_eV": 0.55, "least_direct_gap_eV": 0.55, "magnetic_order": "antiferromagnetic", "net_spin_moment_μB_per_formula_unit": 0.0, "largest_atomic_spin_moment_μB": 3.38}, "measured": ["Measured at 298 K, in space group C2/c: a = 9.845 Å, b = 9.029 Å, c = 5.245 Å and β = 104.78° (Redhammer, American Mineralogist, 2006; COD 9010072). The relaxed volume is 1.8% smaller. The relaxed crystal is less symmetric than the measured one: its cell's shape differs by strains of up to 2.7%, and its atoms are displaced by up to 0.23 Å."], "notes_on_the_results": {"notes": ["Relaxed CaFeSi₂O₆: space group P-1, 20 atoms in the primitive cell, 11.06 Å³ per atom, 3.72 g/cm³", "Neighbours: Ca has 8 O at 2.30 to 2.69 Å. Fe has 6 O at 2.07 to 2.24 Å and 1 Fe at 2.57 Å [FeO₆ octahedron, angles 82 to 104°]. Si1 and Si2 have 4 O at 1.60 to 1.70 Å [SiO₄ tetrahedron, angles 102 to 118°]. O1 and O6 have 2 Si at 1.68 to 1.70 Å (133 to 136° apart) and 2 Ca at 2.57 to 2.69 Å. O2 and O4 have 1 Si at 1.62 Å, 2 Fe at 2.08 to 2.24 Å and 1 Ca at 2.31 to 2.33 Å. O3 and O5 have 1 Si at 1.60 to 1.61 Å, 1 Fe at 2.07 to 2.13 Å and 1 Ca at 2.30 to 2.37 Å. The shortest Si–Si distance is 3.09 Å, Ca–Si 3.11 Å, Ca–Fe 3.21 Å and Fe–Si 3.28 Å.", "Formation energy: −2.606 eV per atom, from fcc Ca (space group Fm-3m), ferromagnetic bcc Fe (space group Im-3m), Si (space group Fd-3m) and O₂ molecules.", "Magnetism: antiferromagnetic, with no net moment. Spins are parallel out to 2.57 Å, and opposed in all of the Fe–Fe pairs at 3.32 Å. The spins form (101) layers 1.8 to 2.5 Å apart, two up and two down. The moments within atomic spheres, whose radii are about 0.4 of each atom's shortest bond and so grow with it, are Fe ±3.38, O4 ±0.08, O3 ±0.03, O5 ±0.05 μB.", "This is the lowest state found from 12 collinear starts. On the structure relaxed from parallel spins, rougher runs with fewer k-points give the states these energies in meV per Fe, by the share of Fe–Fe pairs that are opposed: none at 2.95 Å and all at 5.87 Å, −1.5; parallel, 0; none at 2.95 Å and half at 5.87 Å, +1.4; 1/4 at 2.95 Å and 3/4 at 5.87 Å, +66; this order (half at 2.95 Å and all at 5.87 Å), +105; all at 2.95 Å and all at 5.87 Å, +213. With each relaxed and with the full k-points, this state lies 6.3 meV per Fe below parallel spins. The order that is lowest in the list ends 3.1 meV per Fe above this one. The list leaves out further states, from +106 up. In the list, the state at +66 is a metal.", "This order ends lower than in the list, after a relaxation that strains the crystal by up to 1.9% and shifts atoms by up to 0.19 Å.", "Band gap (vdW-DF-cx): 0.55 eV, direct. That is in the zone of the magnetic cell, which is twice as large as the crystal's primitive cell and folds its bands."]}, "run_times": {"this_calculation": ["VASP, vdW-DF-cx single point, 22 runs: from 41 s (20 atoms, 48 k-points, light settings) to 22 min (80 atoms, 15 k-points, spin-polarised, light settings) on 32 vCPUs, summing to 2.1 h.", "The learned potential PET-OMat, finite-difference Hessian to precondition DFT's relaxation, 2 runs: 10 s (20 atoms) and 18 s (40 atoms) on 4 vCPUs (AMD EPYC).", "VASP, vdW-DF-cx relaxation, 2 runs (spin-polarised): 11 min (20 atoms, 45 k-points, 6 steps) and 62 min (40 atoms, 24 k-points, 7 steps) on 32 vCPUs.", "VASP, vdW-DF-cx single point with band energies (40 atoms, 48 k-points, bands at 229 k-points, spin-polarised): 2.4 h on 32 vCPUs (Intel Xeon).", "Together these used 181 vCPU-hours."]}}